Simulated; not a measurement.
{"formula": "La3MnGaS7", "space_group": "P6_3", "property": "magnetic ground state among collinear orders", "method": {"name": "r²SCAN", "program": "dft", "known_error": "On insulators without a U in our tests, it told rightly whether a magnet has a net moment or is an antiferromagnet in 124 of 135, missed measured ordered moments by 0.4 μB on average, and gave an order to 9 of 22 that really have none. Its competing phases and elements may have used one too. Put on one zero, their energies agreed within 0.13 meV per atom in nine of ten, but about one magnetic run in fifty ended in another state."}, "notes": ["The moments are spins alone, and a site's is that within a sphere whose radius is about 0.4 of its atom's shortest bond."], "caution": "Some of these results are doubtful; see the notes after them.", "structure": {"cell": {"a": 10.266, "c": 6.068}, "sites": [["La", "6c", 0.1394, 0.3748, 0], ["Mn", "2a", 0, 0, 0.2186], ["Ga", "2b", "1/3", "2/3", 0.5814], ["S", "2b", "1/3", "2/3", 0.2131], ["S", "6c", 0.0883, 0.2334, 0.4602], ["S", "6c", 0.1003, 0.5823, 0.7291]], "relaxed_in": "r²SCAN", "starting_structure": "a measured one from the Crystallography Open Database"}, "values": {"magnetic_order": "antiferromagnetic", "kind_of_order_is_decided_in_this_method": true, "net_moment_μB_per_formula_unit": 0.0, "site_moments_μB": {"Mn": [4.24, -4.24]}, "list_of_orders": [{"order": "the ground state's order (spins opposed in all of the Mn–Mn pairs at 3.06 Å and none at 10.24 Å)", "energy_meV_per_magnetic_atom": -90}, {"order": "spins opposed in all of the Mn–Mn pairs at 3.06 Å and 2/3 at 10.24 Å", "energy_meV_per_magnetic_atom": -90}, {"order": "spins opposed in half of the Mn–Mn pairs at 3.06 Å and none at 10.24 Å", "energy_meV_per_magnetic_atom": -47}, {"order": "spins opposed in half of the Mn–Mn pairs at 3.06 Å and 2/3 at 10.24 Å", "energy_meV_per_magnetic_atom": -47}, {"order": "parallel spins", "energy_meV_per_magnetic_atom": 0}]}, "ground_state": {"method": "r²SCAN", "program": "dft", "energy_above_hull_meV_per_atom": 0}, "notes_on_the_results": {"notes": ["By their coarse meshes of k-points, the list's energies can be several meV off.", "Spins are opposed in all of the Mn–Mn pairs at 3.03 Å. The spins form alternating (001) layers, 3.0 Å apart.", "This is the lowest state found from six collinear starts. The list's distances and energies, per Mn, are from rougher runs with fewer k-points, on the structure relaxed from parallel spins. With the two compared states relaxed and with the full k-points, this state lies 94 meV per Mn below parallel spins. The list leaves out further states, from −0.3 up.", "Without a U, the gap in r²SCAN of a compound with moments on an open d shell can be several times too narrow."]}}